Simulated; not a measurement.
{"formula": "CeAg2UO2Se2", "space_group": "P4mm", "property": "band gap", "method": {"name": "HSE06, without phonons or spin–orbit coupling", "program": "dft", "known_error": "In our tests HSE06 left no gap in two magnets that are measured to have one of about 1 eV or more."}, "notes": ["The calculation keeps the crystal's symmetry, so it could miss a gap that needs orbitals or charges to order, or atoms to pair.", "The remaining notes are on the crystal's structure and ground state.", "r²SCAN leaves the 4f electron of trivalent Ce at the Fermi level, which can make an insulator a metal. A partly filled 4f shell has several states in r²SCAN, and a calculation can end in one that is up to 0.1 eV per atom above the lowest.", "A partly filled 5f shell has several states in r²SCAN, and a calculation can end in one that is up to 0.1 eV per atom above the lowest, with another gap and another ranking of the magnetic orders.", "The ground state's moments on uranium are the spins alone, without the orbital moments that spin–orbit coupling brings. The real moments on uranium, and their order, may be quite different, or they may vanish.", "r²SCAN puts the filled 5f levels of uranium too high and the empty ones too low, which can close a gap, and then makes its magnetic order unreliable.", "r²SCAN can give a metal moments that are too large, or that the real one lacks, and can choose the wrong order."], "caution": "The crystal's structure or ground state is in some doubt; see the notes after the results.", "structure": {"cell": {"a": 4.041, "c": 9.454}, "sites": [["Ag", "2c", 0.5, 0, 0], ["Ce", "1a", 0, 0, 0.3719], ["U", "1b", 0.5, 0.5, 0.6323], ["O", "2c", 0.5, 0, 0.5067], ["Se", "1a", 0, 0, 0.797], ["Se", "1b", 0.5, 0.5, 0.2071]], "relaxed_in": "r²SCAN", "starting_structure": "a calculated one from the Open Quantum Materials Database"}, "values": {"band_gap_eV": 0.0}, "ground_state": {"method": "r²SCAN", "program": "dft", "energy_above_hull_meV_per_atom": 114, "band_gap_eV": 0.0, "band_gap_with_spin_orbit_eV": 0.0, "magnetic_order": "ferromagnetic", "kind_of_order_is_decided_in_this_method": false}, "notes_on_the_results": {"notes": ["The valence and conduction bands overlap, by at least 0.30 eV.", "It isn't counted as a half-metal in HSE06: the minority spin has a gap of 2.15 eV, but the Fermi level lies at or beyond its upper edge.", "The remaining notes are on the crystal's structure and ground state.", "The magnetic order is undecided, since an order that lay near or below parallel spins in rougher runs has no final run on this structure.", "A distortion to a lower symmetry strains the crystal by up to 0.3% and shifts atoms by up to 0.02 Å, which is averaged out in the structure that is given.", "Spin–orbit coupling takes the ground state's density of states at the Fermi level from 0.24 to 0.13 per eV per atom."]}, "run_times": {"this_property": ["HSE06 single point with band energies, 2 runs (8 atoms, 96 k-points, bands at 6 k-points, spin-polarised): 6.8 to 35 min each on 16 vCPUs.", "PBEsol+U single point, 3 runs (8 atoms, 18 k-points, spin-polarised): 31 to 99 s each on 4 vCPUs (Intel Xeon), summing to 3.5 min.", "PBEsol+U search for the lowest filling of the orbitals (8 atoms, 18 k-points, spin-polarised, light settings): 5.9 min on 4 vCPUs (Intel Xeon).", "Together these used 12 vCPU-hours."]}}